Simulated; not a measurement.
{"formula": "ScPt2Ge", "space_group": "Cmcm", "property": "plasma frequency and Fermi velocity", "method": {"name": "r²SCAN", "program": "The DFT code and BoltzTraP2 26.3.1", "known_error": "In our tests on 28 metals, its plasma frequencies missed the measured ones by 13% in the median and were mostly too high, most of all in the magnets Fe and FeSn, at 1.7 and 2.6 times the measured."}, "notes": ["BoltzTraP2 interpolated the bands from 283 irreducible k-points. The sums over the Fermi surface are at 300 K, without spin–orbit coupling. The plasma frequency is Drude's, unscreened. All electrons are taken to have one mean free path λ, which isn't calculated. Correlations that make electrons heavier are left out."], "structure": {"cell": {"a": 3.649, "b": 10.269, "c": 7.103}, "sites": [["Sc", "4c", 0, 0.0389, 0.25], ["Pt", "8f", 0, 0.369, 0.0496], ["Ge", "4c", 0, 0.7596, 0.25]], "relaxed_in": "r²SCAN", "starting_structure": "a calculated one from the Open Quantum Materials Database"}, "values": {"plasma_frequency_eV": 3.76, "rms_fermi_velocity_1e5_m_per_s": 5.66, "resistivity_times_mean_free_path_1e-16_ohm_m2": 20.9, "lowest_plasma_frequency_eV": 2.3, "highest_plasma_frequency_eV": 5.08, "resistivity_times_mean_free_path_along_best_axis_1e-16_ohm_m2": 12.2, "resistivity_times_mean_free_path_along_worst_axis_1e-16_ohm_m2": 53.4}, "ground_state": {"method": "r²SCAN", "program": "dft", "energy_above_hull_meV_per_atom": 0, "magnetic_order": "none"}, "notes_on_the_results": {"notes": ["The plasma frequency is 5.08 eV along a, 3.36 along c and 2.30 along b, with a root mean square of 3.76. On their own k-mesh, these sums have 0.28 states per eV and atom at the Fermi level.", "The resistivity times λ is 12.2 × 10⁻¹⁶ Ω m² along a, 23.2 along c and 53.4 along b, with a harmonic mean of 20.9."]}, "run_times": {"this_property": ["r²SCAN single point with band energies (8 atoms, 384 k-points, bands at 102 k-points): 20 s on 4 vCPUs (AMD EPYC).", "r²SCAN single point with band energies, 2 runs (8 atoms, 384 k-points): 10 s (bands at 283 k-points) and 14 s (bands at 320 k-points) on 16 vCPUs (AMD EPYC).", "BoltzTraP2, band interpolation and Boltzmann transport, 2 runs (8 atoms, 4 bands): 5 s (102 irreducible k-points) and 5 s (283 irreducible k-points) on 4 vCPUs (Intel Xeon).", "Together these used 8.4 vCPU-minutes."]}}